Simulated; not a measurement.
{"series": "Films of SrNi2Ge (space group P6_3/mmc) with diffuse faces", "what_changes": "the face and the current's direction", "about": "These values are gathered from the members' own records, and the series may have further members that aren't given here. A pair of members is compared in the methods that have both. The methods disagree on it if two put it in opposite orders, each by more than any stated margin, and it's otherwise too close to tell if one is within that margin. Signs are counted likewise. A percentage is null where the mean size is within the margin. Agreement between methods doesn't show that they're right.", "quantities": [{"quantity": "the resistivity at 10 nm and 295 K, in µΩ cm", "methods_and_checks": ["Plane-wave PAW DFT, on perfect crystals, each at its functional's own 0 K lattice. Each film or square line is a flawless single crystal at 295 K, with the bulk's bands, and with walls that are assumed to scatter every electron diffusely. Grain boundaries, liners, surface states and confinement are left out, so the narrowest widths only show that model's limit. It's solved in the relaxation-time approximation, in which each state takes the transport time of the nearest patch of the Fermi surface in the bulk's full Boltzmann solution for scattering by phonons. A mean is over 192 evenly spread orientations, as for long grains in series. This model passed its lab check on elemental metals' films. With diffuse faces the main method differed from 16 measured rises in resistivity of thin single-crystal films, of 6 elemental metals and nearly all from one laboratory, by 39% on average (12 too low), where our limit for passing is 50%, and gave about half of the one magnet's. It differed from 12 less certain values by a factor of 1.5 on average. An earlier study of this model missed a stricter limit on more films. Lines are unchecked. No compound has a firm check. The indices count a conventional cell whose a, b and c are 4.10, 4.10 and 10.47 Å."], "members": [{"member": "(0001), with the current along [11-20]", "r²SCAN": 9.01, "PBEsol": 8.88, "RPBE": 9.97, "r²SCAN with spin–orbit coupling": 9.31}, {"member": "(0001), with the current at right angles to [11-20]", "r²SCAN": 9.01, "PBEsol": 8.88, "RPBE": 9.97, "r²SCAN with spin–orbit coupling": 9.31}, {"member": "(10-10), with the current along [-12-10]", "r²SCAN": 12.0, "PBEsol": 11.8, "RPBE": 13.1, "r²SCAN with spin–orbit coupling": 12.4}, {"member": "(10-10), with the current at right angles to [-12-10]", "r²SCAN": 168.0, "PBEsol": 139.0, "RPBE": 147.0, "r²SCAN with spin–orbit coupling": 171.0}, {"member": "(11-20), with the current along [1-100]", "r²SCAN": 11.5, "PBEsol": 11.1, "RPBE": 12.3, "r²SCAN with spin–orbit coupling": 11.9}, {"member": "(11-20), with the current at right angles to [1-100]", "r²SCAN": 172.0, "PBEsol": 142.0, "RPBE": 150.0, "r²SCAN with spin–orbit coupling": 176.0}, {"member": "(10-11), with the current along [-12-10]", "r²SCAN": 11.8, "PBEsol": 11.6, "RPBE": 12.9, "r²SCAN with spin–orbit coupling": 12.2}, {"member": "(10-11), with the current at right angles to [-12-10]", "r²SCAN": 148.0, "PBEsol": 123.0, "RPBE": 130.0, "r²SCAN with spin–orbit coupling": 151.0}], "agreement": {"margin": 0.6, "all methods": {"on_each_member's_sign": {"agree": 8, "disagree": 0}, "on_each_pair's_order": {"agree": 24, "disagree": 0, "too_close_to_tell": 4}}, "PBEsol against r²SCAN": {"on_each_member's_sign": {"agree": 8, "disagree": 0}, "on_each_pair's_order": {"agree": 24, "disagree": 0, "too_close_to_tell": 4}, "mean_difference": -10.6, "mean_absolute_difference_as_percent_of_the_mean_size": 15.7, "mean_absolute_difference_in_changes_between_members_as_percent_of_their_mean_size": 18.2}, "RPBE against r²SCAN": {"on_each_member's_sign": {"agree": 8, "disagree": 0}, "on_each_pair's_order": {"agree": 24, "disagree": 0, "too_close_to_tell": 4}, "mean_difference": -7.01, "mean_absolute_difference_as_percent_of_the_mean_size": 12.2, "mean_absolute_difference_in_changes_between_members_as_percent_of_their_mean_size": 14.0}, "r²SCAN with spin–orbit coupling against r²SCAN": {"on_each_member's_sign": {"agree": 8, "disagree": 0}, "on_each_pair's_order": {"agree": 24, "disagree": 0, "too_close_to_tell": 4}, "mean_difference": 1.48, "mean_absolute_difference_as_percent_of_the_mean_size": 2.2, "mean_absolute_difference_in_changes_between_members_as_percent_of_their_mean_size": 2.0}}}]}